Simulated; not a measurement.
{"formula": "C4H8CoO7", "space_group": "P-1", "property": "effective masses", "method": {"name": "r²SCAN+U+rVV10 without spin–orbit coupling or phonons, as the bare bands' conductivity masses, averaged over each edge's carriers at 300 K", "program": "The DFT code and BoltzTraP2 26.3.1"}, "notes": ["A carrier's mass is the harmonic mean over directions.", "The distance to the next band is the least at one k-point, among the states within 0.1 eV of the edge.", "A density-of-states mass is that of one band with both spins which would hold as many carriers.", "The moments are held in their order, which a real crystal may have lost at 300 K. Another order, even of nearly the same energy, can halve or double a heavy mass.", "Values are capped at 50 mₑ. A heavier mass is only rough, and the interpolation's noise can make it far too light.", "These masses can depend strongly on the U, and with the same U two codes differed by a quarter in one of our tests. Real carriers in such a crystal may hop as small polarons, which are left out.", "Coordinates of k are in the reciprocal axes of the conventional cell.", "The remaining notes are on the crystal's structure and ground state.", "In our tests on oxides, the gap in r²SCAN with a U missed measured ones by 0.5 eV on average, and was about as often too wide as too narrow.", "r²SCAN+U+rVV10 can choose the wrong magnetic order, or give one to a crystal that really has none."], "caution": "Some of these results are doubtful; see the notes after them.", "structure": {"cell": {"a": 6.704, "b": 7.544, "c": 7.995, "alpha": 102.55, "beta": 111.5, "gamma": 91.69}, "sites": [["Co", "1a", 0, 0, 0], ["Co", "1e", 0.5, 0.5, 0], ["H", "2i", 0.0164, 0.4145, 0.2456], ["H", "2i", 0.2763, 0.8305, 0.828], ["H", "2i", 0.2579, 0.2238, 0.33], ["H", "2i", 0.2816, 0.7769, 0.5027], ["H", "2i", 0.3122, 0.0413, 0.8519], ["H", "2i", 0.2952, 0.2592, 0.1572], ["H", "2i", 0.3654, 0.7919, 0.1674], ["H", "2i", 0.41, 0.2599, 0.7103], ["C", "2i", 0.013, 0.3381, 0.8559], ["C", "2i", 0.0808, 0.5574, 0.2855], ["C", "2i", 0.2242, 0.6318, 0.4565], ["C", "2i", 0.2995, 0.5203, 0.595], ["O", "2i", 0.0989, 0.8004, 0.1461], ["O", "2i", 0.2011, 0.3952, 0.9767], ["O", "2i", 0.2116, 0.9434, 0.8491], ["O", "2i", 0.2593, 0.1621, 0.2082], ["O", "2i", 0.2897, 0.3496, 0.5402], ["O", "2i", 0.3686, 0.6056, 0.7652], ["O", "2i", 0.4926, 0.2359, 0.8339]], "relaxed_in": "r²SCAN+U+rVV10 (U = 2.3 eV on Co)", "starting_structure": "a measured one from the Crystallography Open Database"}, "values": {"electron_mass_mₑ": 4.5, "electron_masses_by_direction_mₑ": {"at 16° from the normal to the ab plane": 1.9, "at 6° from a": 7.1, "normal to the ac plane": "over 50"}, "electron_mass_within_layers_mₑ": 3.5, "electron_density_of_states_mass_mₑ": 4.3, "effective_density_of_conduction_states_at_300_K_per_cm3": 2.2e+20, "conduction_bottom_at": "zone-boundary point k = (0.5, 0, −0.5)", "distance_to_the_next_conduction_band_of_its_spin_eV": 0.32, "distance_to_the_conduction_bottom_of_the_other_spin_eV": 0.09, "hole_mass_mₑ": 32, "hole_masses_by_direction_mₑ": {"at 5° from [110]": 12, "at 12° from [1−10]": "over 50", "at 2° from the normal to the ab plane": "over 50"}, "hole_mass_within_layers_mₑ": 23, "hole_density_of_states_mass_mₑ": 12, "effective_density_of_valence_states_at_300_K_per_cm3": 1e+21, "valence_top_at": "Γ", "distance_to_the_next_valence_band_of_its_spin_eV": 0.14, "distance_to_the_valence_top_of_the_other_spin_eV": 0.15}, "ground_state": {"method": "r²SCAN+U+rVV10", "program": "dft", "energy_above_hull_meV_per_atom": 110, "magnetic_order": "ferromagnetic", "kind_of_order_is_decided_in_this_method": false}, "notes_on_the_results": {"notes": ["Electrons, whose edge lies at the zone-boundary point k = (0.5, 0, −0.5): 1.90 mₑ at 16° from the normal to the ab plane, 7.14 at 6° from a and 200 normal to the ac plane, with a harmonic mean of 4.47. Within the layers the mass runs from 2.02 mₑ at 12° from [101] to 14.0 at 5° from [110], with a harmonic mean of 3.54. Their density-of-states mass, that of one band with both spins which would hold as many carriers as all their valleys do, is 4.25 mₑ. At the edge's own wavevector, the next band of its spin lies 0.58 eV higher. Among the states within 0.1 eV of the edge, that vertical distance falls to about 0.32 eV. The other spin's edge lies about 0.09 eV higher.", "Holes, whose edge lies at Γ: 11.8 mₑ at 5° from [110], 150 at 12° from [1−10] and 410 at 2° from the normal to the ab plane, with a harmonic mean of 32.0. Within the layers the mass runs from 11.9 mₑ at 3° from [110] to 280 at 4° from [101], with a harmonic mean of 22.8, or 19.2 with the heavier counted as 50. Their density-of-states mass, that of one band with both spins which would hold as many carriers as all their valleys do, is 11.7 mₑ. At the edge's own wavevector, the next band of its spin lies 0.22 eV lower. Among the states within 0.1 eV of the edge, that vertical distance falls to about 0.14 eV. The other spin's edge lies about 0.15 eV lower.", "The remaining notes are on the crystal's structure and ground state.", "The magnetic order is undecided, since the lowest states are too close to rank with confidence."], "on_the_method": {"known_error": "We have no test on magnets or on bands as narrow as its electrons' and holes', whose masses depend strongly on the functional and the U, and whose real carriers often hop as small polarons."}}, "run_times": {"this_property": ["r²SCAN+U+rVV10 single point with band energies, 4 runs (40 atoms, 120 k-points, spin-polarised): from 64 s (bands at 76 k-points) to 75 s (bands at 320 k-points) on 16 vCPUs (AMD EPYC), summing to 4.8 min.", "BoltzTraP2, band interpolation and Boltzmann transport (40 atoms, 10 bands, 338 irreducible k-points): 7 s on 4 vCPUs (AMD EPYC).", "Together these used 77 vCPU-minutes."]}}